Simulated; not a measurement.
{"formula": "CaIrZn11", "space_group": "C2/m", "property": "optical response and colour of a metal", "method": {"name": "r²SCAN", "program": "dft", "known_error": "In our tests on 21 metals, its reflectance near 633 nm missed the measured one by 4 percentage points in the median, but by 19 to 28 in copper, TiN and AuAl₂, and in an earlier test by 38 in VN."}, "notes": ["The spectrum is that of independent particles, without local fields or spin–orbit coupling. The free electrons' damping isn't calculated, but taken as 0.1 eV. The transitions between bands are smeared by 0.1 eV, and their lifetimes, which would smooth peaks and dips, are left out.", "A reflectance is a flat surface's at normal incidence, and the colour is that of its mirror reflection in daylight. They and ε are means over polarisations. The film is free-standing and has that mean ε, and the sunlight is AM1.5G. The sphere is far smaller than the wavelength, and a value for a range is a mean over photon energy.", "The lowest plasmon is taken as the first energy at which ε₁ rises through zero with an ε₂ under 2, or under 5 if that zero is sharp. The strongest peak of energy loss can lie far higher. Over 8 eV ε₁ often grazes zero, so the plasmon can be many eV wide, and another zero could have counted. Its energy hasn't been tested against measurement."], "structure": {"cell": {"a": 5.091, "b": 12.697, "c": 6.664, "beta": 111.6}, "sites": [["Ca", "2a", 0, 0, 0], ["Ir", "2c", 0, 0, 0.5], ["Zn", "2d", 0, 0.5, 0.5], ["Zn", "4e", 0.25, 0.25, 0], ["Zn", "8j", 0.1135, 0.3878, 0.2196], ["Zn", "8j", 0.1599, 0.1746, 0.3571]], "relaxed_in": "r²SCAN", "starting_structure": "a calculated one from the Alexandria database"}, "values": {"unscreened_plasma_energy_of_free_electrons_eV": 4.9, "least_unscreened_plasma_energy_over_polarisations_eV": 3.98, "polarisation_of_plasmon_and_onset": "in the direction in which the crystal conducts best", "lowest_plasmon_eV": 12.59, "interband_onset_eV": null, "reflectance_percent": {"450 nm": 59, "550 nm": 63, "633 nm": 67, "650 nm": 69}, "permittivity_at_633_nm": {"ε1": -12, "ε2": 20}, "interband_ε2": {"0.5 eV": 108, "0.75 eV": 65, "1 eV": 56, "1.25 eV": 42, "1.5 eV": 31, "2 eV": 19, "3 eV": 14, "5 eV": 5.8}, "plasmonic_quality_−ε1/ε2_at_633_nm": 0.59, "colour_CIELAB": {"L*": 84, "a*": 2, "b*": 4, "C*": 4}, "sunlight_absorbed_by_an_opaque_piece_percent": 30, "daylight_through_a_10_nm_film_percent": 23, "width_of_hyperbolic_range_eV": 0.0, "absorption_of_a_small_sphere_in_water_um2_per_um3": {"400 to 700 nm": 15, "700 to 1350 nm": 3.2}, "mean_interband_ε2_from_800_to_2500_nm": 56}, "ground_state": {"method": "r²SCAN", "program": "dft", "energy_above_hull_meV_per_atom": 33, "magnetic_order": "none"}, "notes_on_the_results": {"notes": ["The free electrons' plasma energy is 4.90 eV (5.6 at 3° from a, 5.0 nearly perpendicular to the ab plane and 4.0 along b). The plasmon is given for light polarised in the direction in which the crystal conducts best. With the transitions between bands, the lowest plasmon lies at 12.59 eV, where that polarisation's ε₁ rises through zero and ε₂, with the free electrons' part, is 0.95.", "For light polarised in the direction in which the crystal conducts best, the ε₂ of the transitions between bands is already over 1 at 0.3 eV, the lowest energy that is looked at, so no onset is given. A clear window, in which it stays under 1 just above the plasmon, is looked for only where the plasmon lies under 5 eV.", "At 633 nm, depending on the polarisation, the reflectance runs from 64 to 71%, a contrast of 6 points by the unrounded values.", "The absorption of a small sphere of it in water has no strong, clear peak between 0.5 and 5 eV, but rises to 88 μm² per μm³ by 5 eV. The sphere's plasmon needs ε₁ near −3.5 and a small ε₂.", "From 0.78 eV to 0.98 eV, ε₁ is negative for one polarisation and positive for another. But to count as hyperbolic it has to be larger in size than ε₂ in both, and no such range is 0.05 eV wide. Within that stretch it comes nearest at 0.88 eV, where ε is −48 + 64i along a and 2.4 + 63i along b."]}, "run_times": {"this_property": ["r²SCAN single point with independent-particle optics (13 atoms, 375 k-points, 153 bands, k·p interpolation between the k-points): 70 s on 16 vCPUs (AMD EPYC)."]}}